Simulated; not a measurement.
{"what": "One Ar atom of 50 eV hits Si(100)-(2×1), with one Br on each dimer atom, at 55° from the normal, as an ion from a plasma would", "aimed_at": "point 1 of an evenly scattered sequence, travelling at 198° from the x axis", "series": "Other records change one of the energy, the projectile, the angle, the aim and the surface.", "method": "Born–Oppenheimer dynamics on r²SCAN forces from plane-wave PAW DFT in VASP, at a cutoff of 400 eV, with the PAW files Si_GW, H_GW, Br_GW and Ar_GW, the Γ point, Gaussian smearing of 0.08 eV and no dipole correction. Our script moved the atoms by velocity Verlet, with a varying time step. The slab was relaxed in r²SCAN, to forces of 0.04 eV/Å, and starts at rest, with no thermal or zero-point motion. The Ar arrives as a neutral atom with 50 eV far from the surface, and stands for an ion that has been neutralised on its way in. The atoms at the slab's back are on weak springs, with friction and a mass of at least 16 daltons, so that they take up the shock as a deep solid would. Atoms over 6.1 Å to the side of the first contact have a weaker friction, which takes up what would have spread sideways, unless the projectile has touched them or they're off their sites. Spin-polarised states are tried as atoms come loose. They're also tried every 70 steps while a bond is broken. From 306 fs on, up to 32 more trials come every four steps while a recoil of B, C, N, O, S, Se, Mo or W that has been torn from its bonds has no moment, or has come back with a high spin (when a lower one is tried), and up to 20 of them every ten steps while a bond is broken and there's no spin. A torn recoil counts as loose. If a trial's state is lower, and the atom or group that gains the moment is loose, that gets the difference back as motion, having been pulled back by too high a state. Otherwise the difference is lost. Whatever comes clear of the slab is taken out of the cell, and its energy is corrected for the rest of its way by calculating it and the slab apart. The run ends 60 fs after the last atom had 1 eV or was on its way out, or at a limit of time or steps. It goes on for up to 510 fs after the hardest collision while a halogen, or a projectile heavier than He, is driven in and most of the energy is potential, since it may then rebound. If a bond has changed, an atom other than H is over 2 Å from its place, or the slab has gained or lost an atom, it's then relaxed with its back held, which is a sudden quench. Any fall to another spin state that VASP made by itself, between trials, counts in the total's error.", "surface": "The slab was cut from the bulk crystal, with 7 atomic layers and an H-capped back. The lowest 2 layers and their H are held. For this impact it was repeated sideways, to 2 times the area and thickened by 2.7 Å of its crystal. The cell is Si₁₄₄Br₁₆H₃₂, over 236 Å², and 13.7 Å thick. Here only 64 atoms count as its back, and the rest are free.", "known_errors": "This is one trajectory, and no yield or mean. The first collision changes smoothly with the aim and the energy, but what leaves and what damage stays can change wholly with a shift of a few tenths of an Å, as a real surface's vibrations would bring. The surface is undamaged, where one under a plasma is soon disordered. The electrons stay in their ground state, so an ion's neutralisation energy and any heating of the electrons are left out. Along the part of its path that lies no more than 1 Å outside the slab, Lindhard and Scharff's formula puts the projectile's loss to them at 3.8 eV (8% of its energy), which is only a rough guide for so slow an atom. The usual cells' sizes and frictions were tested with the learned potential NEP89 and a ZBL repulsion, on 780 impacts of Ar at 25 to 75 eV on 13 surfaces, against cells of about 800 to 1,500 atoms, which for the amorphous ones were wider but no deeper. The projectile's fate was the same in 97%, and the energy that it kept differed by a mean 0.4% of the impact's. Where either cell lost an atom off its top, both lost as many in about 70%. The counts of broken bonds differed by 28% of their mean. This sort of impact hasn't been checked against measurements.", "doubts": ["Some of these results are doubtful; see the notes after them."], "depths": "Depths count down from the host's top, which is the highest atom of its own elements in the slab at rest, outside any loose molecule, and are negative above that. Bonds are judged by distance.", "first_atoms_near_the_line_of_flight_in_r²SCAN": [{"atom": "Br", "depth_Å": -2.1, "off_the_line_by_Å": 1.98, "bonded_to": "1 Si", "its_shortest_bond_Å": 2.22, "Bader_charge_e": -0.65}, {"atom": "Br", "depth_Å": -2.1, "off_the_line_by_Å": 1.68, "bonded_to": "1 Si", "its_shortest_bond_Å": 2.22, "Bader_charge_e": -0.65}, {"atom": "Si", "depth_Å": 0.01, "off_the_line_by_Å": 1.36, "bonded_to": "3 Si and 1 Br", "its_shortest_bond_Å": 2.22, "Bader_charge_e": 0.57}, {"atom": "Si", "depth_Å": 1.21, "off_the_line_by_Å": 1.06, "bonded_to": "4 Si", "its_shortest_bond_Å": 2.35}], "outcome_in_r²SCAN": "The Ar is reflected, and keeps 0.93 eV (1.9% of its energy). Knocked off the top: Br and Br. Once relaxed, atoms of the slab that have moved by over 1 Å: 1 Br (it began 2.1 Å above the host's top), of which 1 took a like atom's place. The furthest move is 3.60 Å. Bonds between its remaining atoms that are broken: 1 Si–Br. New ones: 1 Si–Br (2.23 Å).", "the_trajectory_in_r²SCAN": {"fs": 702, "steps": 302, "the_projectile's_greatest_depth_Å": -1.09, "its_closest_approaches_Å": {"Br": 1.58, "Si": 1.92}, "falls_to_a_lower_electronic_state": ["0.30 eV at 231 fs, of which 0.14 went back into motion", "0.01 eV at 486 fs", "0.03 eV at 576 fs", "0.06 eV at 636 fs"], "what_came_clear": [{"what": "Br", "through": "the top", "clear_after_fs": 297, "from_depths_Å": [-2.1], "kinetic_energy_far_away_eV": 2.13, "degrees_from_the_normal": 33, "cost_of_the_rest_of_its_way_when_taken_out_eV": 0.27}, {"what": "Br", "through": "the top", "clear_after_fs": 405, "from_depths_Å": [-2.1], "degrees_from_the_normal": 45, "cost_of_the_rest_of_its_way_when_taken_out_eV": 0.39}, {"what": "Ar", "through": "the top", "clear_after_fs": 519, "kinetic_energy_far_away_eV": 0.93, "degrees_from_the_normal": 36, "turned_by_degrees": 127, "cost_of_the_rest_of_its_way_when_taken_out_eV": 0.02}], "greatest_kinetic_energy_of_one_of_the_slab's_atoms_eV": {"Si": {"in_the_trajectory": 1.25, "from_a_head-on_collision_of_two_free_atoms": 48.48}, "Br": {"in_the_trajectory": 13.91, "from_a_head-on_collision_of_two_free_atoms": 44.44}}, "where_the_energy_is_at_the_end_eV": {"the_motion_of_all_that_left": 3.85, "the_motion_of_all_that_stayed": 13.59, "potential_energy": 14.65, "taken_up_by_friction": 17.52, "lost_in_changes_of_electronic_state": 0.27, "lost_by_the_total's_error": 0.11}, "some_steps": {"columns": ["fs", "the projectile's depth, Å", "its kinetic energy, eV", "its nearest atom, Å", "the slab's kinetic energy, eV", "the potential energy, eV"], "rows": [[0.8, -5.7, 50.02, "Br 3.88", 0.0, -0.02], [5.0, -5.33, 50.0, "Br 3.36", 0.0, 0.01], [9.2, -4.96, 49.79, "Br 2.89", 0.0, 0.2], [13.4, -4.59, 49.06, "Br 2.51", 0.01, 0.92], [17.6, -4.23, 47.78, "Br 2.28", 0.05, 2.14], [21.9, -3.89, 47.2, "Br 2.25", 0.21, 2.55], [26.2, -3.59, 47.79, "Br 2.45", 0.41, 1.75], [30.5, -3.3, 47.68, "Br 2.53", 0.5, 1.75], [48.4, -2.34, 24.88, "Br 1.58", 6.02, 19.03], [60.9, -2.01, 30.6, "Br 2.74", 15.75, 3.48], [109.3, -1.14, 14.89, "Si 2.42", 20.01, 13.94], [266.8, -1.74, 0.13, "Br 2.90", 16.44, 28.17], [512.8, -5.23, 0.95, "Br 4.19", 10.06, 23.66], [554.8, null, null, null, 10.31, 22.18], [680.8, null, null, null, 12.48, 16.36]]}}, "the_hardest_collision": {"about": "The step with the greatest force on the projectile, before anything had left. Its potential energy counts from the slab at rest and the projectile far away, and is a single point in each method on r²SCAN's structures. ", "fs": 48.4, "depth_Å": -2.34, "nearest_atom": "Br", "distance_Å": 1.58, "r²SCAN_force_eV_per_Å": 39.4, "the_projectile's_kinetic_energy_eV": 24.88, "potential_energy_eV": {"r²SCAN": 19.03, "r²SCAN+rVV10": 18.85, "PBEsol": 17.74, "RPBE": 19.24}, "the_methods'_spread": "1.50 eV, which is 3% of the impact's energy"}, "afterwards": {"about": "The slab was relaxed in r²SCAN to forces of 0.06 eV/Å, which can leave a few tenths of an eV of strain. The lasting energy is that of this slab, and of each atom or group that was taken out, relaxed and at rest, over the untouched slab's and the free projectile's. The other methods' are single points on r²SCAN's structures. One k-point couples the damage to its periodic images, so each method's value includes +0.07 eV, by which a shifted 2×2 mesh changes r²SCAN's on the same structures. Each atom's places are those of its periodic image that began nearest the first contact, which needn't be the one that was pushed.", "lasting_energy_eV (negative is downhill)": {"r²SCAN": 7.01, "r²SCAN+rVV10": 7.32, "PBEsol": 7.44, "RPBE": 6.23}, "methods_on_its_sign": "they agree", "starting_places_with_no_like_atom_within_1_Å": "2 Br", "the_furthest_moves_of_over_1_Å": ["Br from -4.53 0.07 2.10 to -7.07 2.62 1.99"]}, "starting_structure": {"about": "36 atoms at and beneath the first contact, relaxed in r²SCAN. All places are in Cartesian Å, with x and y from the aim, and z from the host's top. The line of flight crosses x = y = 0 at z = 4.09.", "cell": [[10.872, 10.872, 0.0], [-10.872, 10.872, 0.0], [0.0, 0.0, 27.7]], "r²SCAN_gap_on_these_k-points_eV": 1.2, "atoms": ["Br 0.93 0.06 2.10", "Br 3.64 2.78 2.10", "Br -1.81 2.79 2.10", "Br 3.63 -2.65 2.10", "Br -1.79 -2.66 2.10", "Br 0.91 5.51 2.10", "Br 6.34 0.07 2.10", "Br -4.53 0.07 2.10", "Br 0.91 -5.36 2.10", "Si 0.41 0.57 0.00", "Si -1.30 2.28 -0.01", "Si 3.13 3.29 0.00", "Si -2.31 -2.15 0.00", "Si 4.14 -3.16 -0.01", "Si 1.42 5.00 -0.01", "Si -4.01 -0.44 -0.01", "Si 6.86 -0.44 -0.01", "Si 2.21 1.49 -1.20", "Si -0.51 -1.23 -1.20", "Si 4.93 4.21 -1.20", "Si -3.23 -3.94 -1.20", "Si -0.38 4.08 -1.21", "Si -3.09 1.36 -1.21", "Si 5.06 -1.36 -1.21", "Si 2.34 -4.08 -1.21", "Si 3.63 0.07 -2.45", "Si 0.91 -2.65 -2.45", "Si 0.92 2.78 -2.69", "Si -1.80 0.06 -2.69", "Si 2.28 -1.29 -3.84", "Si 4.99 1.42 -3.84", "Si -0.44 -4.01 -3.84", "Si -0.44 1.42 -4.02", "Si 2.28 4.14 -4.02", "Si -3.16 -1.30 -4.02", "Si 0.95 0.03 -5.29"]}, "notes_on_the_results": {"doubts": ["The run reached its limit of time at 702 fs, while an atom was still fast or loose or might rebound, so more might yet have happened."]}, "run_times": ["r²SCAN relaxation in VASP (192 atoms): 1,240 s on 32 vCPUs (AMD EPYC).", "single points of a free atom or molecule in VASP, in several spin states (r²SCAN), 2 runs (1 atoms): 32 to 69 s each on 16 vCPUs (AMD EPYC).", "a leg of a r²SCAN trajectory in VASP, 13 runs (193 atoms): 4,764 to 20,924 s each on 32 vCPUs (AMD EPYC, Intel Xeon).", "single points in VASP (r²SCAN, r²SCAN+rVV10, PBEsol, RPBE), 3 runs (190 to 193 atoms): 563 to 661 s each on 32 vCPUs (AMD EPYC, Intel Xeon).", "single points of a free atom or molecule in VASP, in several spin states (r²SCAN, r²SCAN+rVV10, PBEsol, RPBE), 2 runs (1 atoms): 54 to 70 s each on 16 vCPUs (AMD EPYC).", "r²SCAN relaxation in VASP, after an impact (190 atoms): 3,945 s on 32 vCPUs (Intel Xeon).", "single point in VASP (r²SCAN), 2 runs (190 to 192 atoms): 621 to 1,291 s each on 32 vCPUs (AMD EPYC, Intel Xeon).", "r²SCAN single point in VASP, with Bader's charges by critic2 (192 atoms): 284 s on 32 vCPUs (AMD EPYC)."]}